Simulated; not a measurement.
{"material": "amorphous SiO₂/largely crystalline HfO₂ with an oxide layer of Ca", "family": "dipole layers between amorphous silica and largely crystalline hafnia", "design": {"dopant": "Ca", "codopant": null, "share": 50}, "added_cations_1e14_per_cm2": {"Ca": 7.26}, "method": "Learned potentials made this structure. NEP89 quenched the two films, and PET-MAD relaxed them, and then, with every mass set to 25 u, melted the middle of the stack at 5000 K, held it at 3200 K for 4.5 ps, cooled it to 1400 K in 9 ps and then to 100 K, and relaxed it. r²SCAN at 500 eV (PAW, Γ point, dipole correction) then relaxed it for up to 12 steps, towards 0.12 eV/Å. Atoms tagged 0 stayed where the potentials put them, and those tagged 2 moved as one body. The undoped stacks' and crystalline oxides' values were calculated beforehand in the DFT code, with the same PAW files. A threshold shift is the vacuum step of a blank, which is the same stack with a layer of HfO₂, less this stack's.", "check_against_measurements": "This method missed its check: for six elements, differences between mean shifts were 0.32 V off, where 0.25 was allowed and predicting no change gives 0.44. That supports a large change's direction, and not its size. The other quantities are unchecked. No measured shift was compared for Ca.", "limits": "There is no silicon channel, gate metal or fixed charge, and the layer was put at the interface by hand. The potentials have no explicit long-range electrostatics. PET-MAD's energies favour large dipoles more than r²SCAN's do, so it probably exaggerates differences between layers. The slab's free faces can set its gap. The melt's height is fixed by an assumed volume for each oxide, which the added thickness mostly repeats.", "note": "This is one small glass. Its step scatters from glass to glass by 0.6 to 1.2 V, depending on the layer, so only the mean of many is a prediction. A state's shares are as the DFT code divides it among the atoms, and another division would give other shares.", "zero_of_the_shifts": "The blank only adds HfO₂ to HfO₂, which should shift nothing, yet its vacuum step lies 0.26 ± 0.05 V from that of the stack with no layer, for an unknown cause. So the zero of these shifts is unsure by about that much, and those from the blank were mostly more negative than the measured ones.", "threshold_shift_of_all_cells_V": {"mean": -0.842, "standard_error": 0.079, "cells": 128, "mean_from_the_stack_with_no_layer": -0.578}, "r2SCAN": {"vacuum_step_hafnia_less_silica_eV": 0.129, "slab_gap_eV": 3.842, "highest_filled_state_shares": {"Si": 0.0, "O": 0.94, "Hf": 0.05, "Ca": 0.0}, "lowest_empty_state_shares": {"Si": 0.14, "O": 0.66, "Hf": 0.12, "Ca": 0.08}, "threshold_shift_V": -1.735, "largest_force_left_eV_per_angstrom": 0.099, "dopants": {"Ca": {"effective_coordination_number": 5.01, "oxygen_bond_angstrom": 2.328, "share_of_its_oxygens_on_Si": 0.51, "share_of_its_oxygens_on_Hf": 0.71}}, "Si_O_Si_bridges": 39, "oxygens_on_one_Si": 18, "O_O_bonds": 0}, "structure_from_the_learned_potentials": {"cell_angstrom": [10.5, 10.5, 29.0], "elements": "Si Si O O Si O O Si O Si Si Si O O O O Si Si O O O O Si O O O O O Si O Si O O O O O Si O Si O Si O O O O O O O O O Si O Si Si Si Si O Si O O O O O Si Si O O O O O O Si O Hf O Hf O O O O O O O O O Hf O Hf Hf O O O O O O Hf Hf O Hf Hf O O O O O O Hf Hf O Hf Hf Hf O O Hf O Hf O O Hf O Hf O O Hf Hf O Hf O O O O O O Hf O O O O Hf O Hf O O Ca O Ca Ca Ca O O O Ca Ca Ca O O Ca O O", "tags": "0110000100011010001011010101101001010110101110000001011100011110110101012221211111212112122112121111211222211121222122222222121122211122112211111111111111111111", "positions_angstrom": [[4.136, 7.156, 6.511], [7.094, 8.847, 15.812], [8.066, 3.103, 11.672], [8.192, 3.64, 8.829], [0.783, 10.255, 6.163], [3.46, 0.611, 9.195], [5.888, 6.121, 8.73], [3.664, 5.584, 12.571], [10.328, 5.417, 8.108], [1.398, 2.364, 6.657], [1.23, 7.497, 6.082], [8.861, 6.162, 15.954], [1.771, 9.916, 15.528], [1.045, 3.868, 6.233], [4.834, 2.248, 10.483], [9.166, 0.664, 9.028], [3.33, 0.616, 7.588], [4.938, 7.411, 9.126], [8.046, 7.576, 16.171], [4.761, 0.127, 7.048], [5.834, 0.34, 12.254], [9.548, 1.581, 13.153], [5.347, 4.935, 7.708], [3.278, 0.419, 11.705], [4.253, 4.158, 8.617], [7.488, 10.384, 19.391], [7.31, 9.97, 7.264], [1.543, 6.444, 9.872], [9.053, 6.873, 11.27], [4.71, 5.647, 6.392], [7.819, 4.064, 10.335], [0.608, 2.029, 8.038], [0.932, 1.259, 5.528], [1.016, 0.482, 10.16], [3.703, 7.352, 8.07], [3.814, 4.694, 11.216], [5.804, 9.42, 7.332], [6.238, 4.372, 10.539], [2.025, 0.861, 16.249], [8.168, 1.87, 6.883], [0.003, 1.482, 9.442], [9.794, 10.191, 6.759], [5.943, 8.203, 14.837], [10.372, 3.997, 12.862], [2.473, 6.725, 12.263], [0.265, 6.257, 5.639], [1.03, 7.616, 7.712], [5.348, 8.243, 6.264], [2.071, 10.156, 7.181], [5.714, 8.797, 8.836], [7.937, 3.423, 7.256], [10.278, 2.61, 10.582], [8.584, 0.428, 7.506], [2.511, 10.485, 10.371], [4.723, 3.821, 10.193], [2.532, 7.349, 10.742], [6.418, 3.913, 7.079], [10.377, 4.962, 6.546], [2.784, 7.264, 5.654], [4.228, 7.347, 10.573], [2.253, 8.893, 10.508], [8.632, 5.351, 10.792], [4.284, 2.479, 12.914], [0.256, 6.779, 8.877], [4.63, 1.342, 11.863], [7.67, 7.441, 11.888], [2.973, 2.084, 6.958], [9.63, 7.47, 9.814], [0.846, 8.879, 5.312], [10.197, 6.734, 12.381], [8.918, 4.305, 6.301], [9.664, 2.752, 12.093], [3.574, 0.304, 23.624], [10.194, 7.302, 22.16], [6.06, 2.052, 21.86], [8.564, 5.974, 19.367], [6.058, 5.551, 21.868], [5.095, 7.484, 20.139], [9.334, 9.831, 17.619], [0.827, 4.519, 15.391], [6.291, 2.058, 17.877], [4.282, 3.237, 16.844], [0.809, 9.05, 21.868], [0.714, 1.413, 17.046], [0.807, 5.553, 21.874], [0.782, 5.533, 13.735], [7.218, 4.614, 19.376], [2.281, 2.053, 23.252], [4.259, 1.937, 18.528], [8.823, 3.801, 23.629], [8.784, 2.057, 21.665], [7.581, 7.692, 19.111], [1.277, 8.075, 17.502], [3.536, 2.059, 21.668], [10.375, 0.239, 20.041], [10.194, 3.802, 22.157], [2.413, 4.213, 20.098], [2.678, 5.432, 18.746], [3.919, 3.057, 14.76], [7.916, 0.759, 17.318], [6.059, 9.051, 21.865], [10.179, 6.739, 15.126], [8.972, 2.112, 18.44], [3.535, 9.05, 21.672], [3.572, 3.801, 23.627], [8.781, 5.551, 21.672], [2.28, 5.551, 23.257], [5.786, 9.029, 19.122], [4.591, 8.13, 17.695], [9.115, 9.152, 19.488], [2.28, 9.05, 23.256], [0.309, 1.9, 19.045], [8.823, 0.304, 23.619], [8.821, 7.302, 23.63], [7.529, 9.05, 23.253], [9.332, 5.72, 17.462], [10.197, 0.302, 22.152], [6.382, 3.8, 23.678], [3.532, 5.551, 21.67], [7.531, 2.053, 23.249], [3.571, 7.301, 23.625], [4.947, 0.302, 22.154], [6.384, 0.304, 23.678], [1.132, 3.8, 23.684], [2.911, 8.677, 16.807], [7.529, 5.55, 23.255], [5.397, 4.584, 14.679], [6.438, 3.503, 16.303], [1.134, 0.303, 23.678], [1.131, 7.304, 23.688], [6.381, 7.302, 23.681], [3.129, 6.982, 15.67], [4.854, 0.32, 19.704], [8.024, 5.047, 15.134], [4.943, 3.801, 22.153], [8.783, 9.048, 21.67], [4.511, 3.585, 19.92], [2.853, 4.764, 13.707], [0.809, 2.054, 21.865], [4.944, 7.3, 22.154], [8.115, 2.252, 15.889], [5.014, 6.446, 15.454], [10.009, 7.337, 20.04], [0.284, 3.787, 19.981], [5.084, 5.647, 18.968], [5.689, 2.11, 15.041], [7.306, 2.438, 19.904], [5.834, 8.54, 12.431], [7.045, 5.246, 13.032], [4.966, 6.404, 13.085], [8.037, 9.983, 15.143], [3.258, 0.444, 17.261], [10.241, 8.94, 15.842], [10.298, 2.637, 15.156], [1.22, 5.87, 17.142], [2.325, 2.471, 19.012], [5.921, 5.534, 16.918], [7.366, 1.197, 13.822], [6.519, 9.645, 17.103], [2.273, 1.947, 15.089]]}, "structure_after_r2SCAN": {"cell_angstrom": [10.5, 10.5, 29.0], "elements": "Si Si O O Si O O Si O Si Si Si O O O O Si Si O O O O Si O O O O O Si O Si O O O O O Si O Si O Si O O O O O O O O O Si O Si Si Si Si O Si O O O O O Si Si O O O O O O Si O Hf O Hf O O O O O O O O O Hf O Hf Hf O O O O O O Hf Hf O Hf Hf O O O O O O Hf Hf O Hf Hf Hf O O Hf O Hf O O Hf O Hf O O Hf Hf O Hf O O O O O O Hf O O O O Hf O Hf O O Ca O Ca Ca Ca O O O Ca Ca Ca O O Ca O O", "tags": "0110000100011010001011010101101001010110101110000001011100011110110101012221211111212112122112121111211222211121222122222222121122211122112211111111111111111111", "positions_angstrom": [[4.136, 7.156, 6.511], [7.262, 8.965, 15.643], [8.137, 3.147, 11.672], [8.192, 3.64, 8.829], [0.783, 10.255, 6.163], [3.46, 0.611, 9.195], [5.888, 6.121, 8.73], [3.715, 5.713, 12.548], [10.328, 5.417, 8.108], [1.398, 2.364, 6.657], [1.23, 7.497, 6.082], [8.997, 6.275, 15.832], [1.995, 9.983, 15.379], [1.045, 3.868, 6.233], [4.771, 2.272, 10.464], [9.166, 0.664, 9.028], [3.33, 0.616, 7.588], [4.938, 7.411, 9.126], [8.16, 7.672, 16.043], [4.761, 0.127, 7.048], [5.911, 0.459, 12.204], [9.731, 1.62, 13.046], [5.347, 4.935, 7.708], [3.377, 0.289, 11.681], [4.253, 4.158, 8.617], [7.715, 10.436, 19.219], [7.31, 9.97, 7.264], [1.534, 6.426, 9.866], [9.04, 6.935, 11.218], [4.71, 5.647, 6.392], [7.831, 4.085, 10.341], [0.608, 2.029, 8.038], [0.932, 1.259, 5.528], [1.042, 0.577, 10.223], [3.703, 7.352, 8.07], [3.839, 4.795, 11.188], [5.804, 9.42, 7.332], [6.245, 4.343, 10.533], [2.221, 0.922, 16.137], [8.168, 1.87, 6.883], [0.004, 1.503, 9.444], [9.794, 10.191, 6.759], [6.092, 8.321, 14.695], [10.489, 4.071, 12.77], [2.465, 6.806, 12.242], [0.265, 6.257, 5.639], [1.03, 7.616, 7.712], [5.348, 8.243, 6.264], [2.071, 10.156, 7.181], [5.714, 8.797, 8.836], [7.937, 3.423, 7.256], [10.288, 2.709, 10.488], [8.584, 0.428, 7.506], [2.513, 10.479, 10.371], [4.71, 3.849, 10.206], [2.501, 7.385, 10.711], [6.418, 3.913, 7.079], [10.377, 4.962, 6.546], [2.784, 7.264, 5.654], [4.19, 7.416, 10.543], [2.15, 8.903, 10.408], [8.6, 5.412, 10.749], [4.157, 2.478, 12.862], [0.256, 6.779, 8.877], [4.631, 1.362, 11.849], [7.662, 7.532, 11.796], [2.973, 2.084, 6.958], [9.62, 7.512, 9.752], [0.846, 8.879, 5.312], [10.196, 6.796, 12.306], [8.918, 4.305, 6.301], [9.763, 2.834, 12.034], [3.798, 0.374, 23.431], [10.418, 7.372, 21.968], [6.284, 2.123, 21.668], [8.767, 6.036, 19.238], [6.281, 5.622, 21.675], [5.256, 7.598, 19.919], [9.501, 9.885, 17.416], [0.898, 4.619, 15.312], [6.491, 2.14, 17.715], [4.464, 3.26, 16.721], [1.032, 9.12, 21.675], [0.884, 1.408, 16.932], [1.03, 5.623, 21.681], [0.854, 5.627, 13.658], [7.453, 4.651, 19.268], [2.505, 2.123, 23.06], [4.46, 2.001, 18.406], [9.046, 3.871, 23.436], [9.007, 2.128, 21.472], [7.786, 7.758, 18.964], [1.416, 8.214, 17.431], [3.76, 2.13, 21.476], [10.6, 0.287, 19.849], [10.417, 3.872, 21.965], [2.612, 4.317, 19.919], [2.899, 5.505, 18.552], [4.048, 3.238, 14.676], [8.125, 0.864, 17.164], [6.282, 9.121, 21.672], [10.321, 6.87, 15.025], [9.193, 2.186, 18.288], [3.758, 9.12, 21.479], [3.796, 3.872, 23.434], [9.004, 5.621, 21.479], [2.504, 5.621, 23.064], [6.047, 9.091, 18.921], [4.869, 8.042, 17.332], [9.36, 9.206, 19.294], [2.503, 9.121, 23.063], [0.523, 1.977, 18.912], [9.046, 0.375, 23.426], [9.045, 7.372, 23.438], [7.753, 9.121, 23.06], [9.484, 5.819, 17.324], [10.421, 0.373, 21.959], [6.605, 3.871, 23.485], [3.755, 5.621, 21.478], [7.754, 2.123, 23.056], [3.795, 7.371, 23.433], [5.17, 0.373, 21.961], [6.607, 0.374, 23.486], [1.355, 3.871, 23.492], [3.047, 8.764, 16.72], [7.752, 5.621, 23.063], [5.434, 4.825, 14.668], [6.621, 3.615, 16.167], [1.358, 0.373, 23.486], [1.355, 7.374, 23.495], [6.604, 7.373, 23.488], [3.183, 7.093, 15.554], [5.09, 0.36, 19.515], [8.176, 5.158, 14.999], [5.167, 3.872, 21.96], [9.007, 9.118, 21.477], [4.717, 3.649, 19.75], [2.914, 4.852, 13.652], [1.033, 2.124, 21.672], [5.167, 7.37, 21.962], [8.305, 2.338, 15.74], [5.143, 6.683, 15.592], [10.24, 7.391, 19.843], [0.489, 3.892, 19.788], [5.349, 5.683, 18.903], [5.899, 2.373, 14.769], [7.517, 2.48, 19.741], [5.845, 8.669, 12.375], [7.038, 5.418, 13.02], [4.995, 6.569, 12.984], [8.218, 10.064, 14.948], [3.445, 0.492, 17.151], [10.41, 9.078, 15.619], [10.497, 2.684, 15.046], [1.348, 5.999, 17.043], [2.522, 2.562, 18.843], [6.157, 5.568, 16.878], [7.526, 1.312, 13.662], [6.676, 9.777, 16.923], [2.432, 2.066, 15.041]]}, "run_times": ["melt and quench of 2 cells with the learned potential PET-MAD, 64 runs (160 atoms): 2,224 to 5,007 s each on 4 vCPUs (AMD EPYC, Intel Xeon).", "r²SCAN relaxation, 128 runs (160 atoms): 94 to 841 s each on 16 vCPUs (AMD EPYC, Intel Xeon).", "HSE06 single point, 4 runs (160 atoms): 440 to 697 s each on 16 vCPUs (AMD EPYC, Intel Xeon)."]}